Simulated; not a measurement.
{"series": "XPS lines: the Ge vacancy in a stack of Si₀.₅Ge₀.₅ on Si(001), by its depth at interface 1, the (001) interface of Si₀.₅Ge₀.₅ under Si", "what_changes": "its depth. The atom with the hole differs too, as each member says", "about": "These values are gathered from the members' own records, and the series may have further members that aren't given here. A pair of members is compared in the methods that have both. The methods disagree on it if two put it in opposite orders, each by more than any stated margin, and it's otherwise too close to tell if one is within that margin. Signs are counted likewise. A percentage is null where the mean size is within the margin. Agreement between methods doesn't show that they're right.", "quantities": [{"quantity": "the change that the defect makes in an atom's Ge 2p binding energy, in eV, with the defect in charge −1", "methods_and_checks": ["XPS binding energies by ΔSCF in VASP 6.6.1, with plane waves to 420 eV and PAW potentials, in the screened hybrid HSE06, the meta-GGA r²SCAN and the GGA PBEsol, each self-consistent. A binding energy is the total energy with one core electron taken from one atom, less the ground state's, with the atoms held. The valence electrons relax about the hole. The hole is spherical and has no spin, and the other core electrons are frozen, so there are no multiplets, spin–orbit splittings, satellites or widths. The structures were relaxed beforehand in our DFT code's HSE06. The runs have the one k-point (¼, ¼, ¼). The electron leaves the cell, and the hole's periodic images are removed by this study's own solution of Komsa and Pasquarello's model, with the layers' calculated optical permittivities. That leaves a lone hole at its nearest interface, with the thick layer on each side going on for ever, and with any layer of under 8.5 Å between them as it is. No layer has free carriers. The defect has the lowest form that a search found near its site, from starts that were built by rule or proposed by learned potentials. It's named as it was built, and its bonds show what it became. Only a few of the added and near atoms have a hole. Most near ones were picked for a bond to an added atom or for the largest change of their potential in our DFT code, so they aren't typical. Each charge has the spin that a search for lower electronic states found in our DFT code, and keeps it with the hole. Of the charges that stayed at the defect, those given are up to three that HSE06 has lowest as the Fermi level crosses the gap of Si₀.₅Ge₀.₅, with the one at its top, and the neutral one of a bare O vacancy. None under −4 was tried, and those over +4 only for some impurities and added protons. The defect's own images are removed by that model too, with static permittivities, and its cell is lined up with the clean stack at the far atoms. Each binding energy is calculated as a difference from the same line in a gas. A shift uses no measured value. The valence edge of Si₀.₅Ge₀.₅ is its bulk's, at the layer's middle in the clean stack, in each functional's own bands, and a crystal's includes spin–orbit coupling. Its distance from this cell's last filled level is our DFT code's, with r²SCAN's for PBEsol. A measurement from the Fermi level is higher by that level's height over the edge. Against measurements, this study's HSE06 values (r²SCAN's at metals) were off on average by 0.32 eV (28.4%) in 55 shifts of atoms at interfaces or defects (with the right sign in 50 of the 51 of 0.3 eV or more), 0.33 eV (12.1%) in 16 shifts between layers (with the right sign in 16 of the 16 of 0.3 eV or more) and 0.42 eV (42% of a typical shift of 1 eV) in 38 lines counted from another element's or from a metal's Fermi level. Our marks are 25% with nine right signs in ten for each of the first two groups, and 0.5 eV for the third. By those, the first misses. Without GeO₂'s values, whose miss led us to change Ge's PAW file, the first group was 0.29 eV (26.6%) off, and the first misses. 49 more measured values have no calculated one. A measured peak's assignment to a bonding is itself often inferred, and some were measured on another shell, as Ga's and Ge's 3d. Of the shifts in the first two groups, Ge's 5 were 0.70 eV (39%) off, too small. As a test of the frozen core, HSE06's shifts between gas molecules were set against all-electron ΔSCF in PySCF: Ge 2p was, on average over 4 shifts, 0.04 eV (1%) too large. Each value is one atom's, in one small model, and atoms of one bonding differ by a few tenths of an eV in a glass. The core is frozen but for the hole."], "members": [{"member": "a vacancy of Ge (built at Ge64), 7.8 Å into the Si₀.₅Ge₀.₅ from interface 1: Ge74, 2.0 Å from the defect's centre, with bonds to two Ge and one Si", "HSE06": -0.76, "r²SCAN": -0.77, "PBEsol": -0.69}, {"member": "a vacancy of Ge (built at Ge64), 7.8 Å into the Si₀.₅Ge₀.₅ from interface 1: Ge79, 2.1 Å from the defect's centre, with bonds to two Si and one Ge", "HSE06": -0.8, "r²SCAN": -0.82, "PBEsol": -0.73}, {"member": "a vacancy of Ge (built at Ge89), 4.9 Å into the Si₀.₅Ge₀.₅ from interface 1: Ge101, 3.8 Å from the defect's centre, with bonds to two Ge and two Si", "HSE06": -0.29, "r²SCAN": -0.29, "PBEsol": -0.26}, {"member": "a vacancy of Ge (built at Ge89), 4.9 Å into the Si₀.₅Ge₀.₅ from interface 1: Ge79, 2.0 Å from the defect's centre, with bonds to two Si and one Ge", "HSE06": -0.82, "r²SCAN": -0.83, "PBEsol": -0.72}, {"member": "a vacancy of Ge (built at Ge99), 3.5 Å into the Si₀.₅Ge₀.₅ from interface 1: Ge111, 3.8 Å from the defect's centre, with bonds to three Si and one Ge", "HSE06": -0.33, "r²SCAN": -0.33, "PBEsol": -0.3}, {"member": "a vacancy of Ge (built at Ge99), 3.5 Å into the Si₀.₅Ge₀.₅ from interface 1: Ge84, 2.0 Å from the defect's centre, with bonds to two Ge and one Si", "HSE06": -0.75, "r²SCAN": -0.77, "PBEsol": -0.69}, {"member": "a vacancy of Ge (built at Ge101), 2.1 Å into the Si₀.₅Ge₀.₅ from interface 1: Ge116, 2.1 Å from the defect's centre, with bonds to two Si and one Ge", "HSE06": -0.83, "r²SCAN": -0.84, "PBEsol": -0.75}, {"member": "a vacancy of Ge (built at Ge101), 2.1 Å into the Si₀.₅Ge₀.₅ from interface 1: Ge85, 3.8 Å from the defect's centre, with bonds to three Si and one Ge", "HSE06": -0.31, "r²SCAN": -0.31, "PBEsol": -0.28}], "agreement": {"margin": 0.1, "all methods": {"on_each_member's_sign": {"agree": 8, "disagree": 0}, "on_each_pair's_order": {"agree": 15, "disagree": 0, "too_close_to_tell": 13}}, "r²SCAN against HSE06": {"on_each_member's_sign": {"agree": 8, "disagree": 0}, "on_each_pair's_order": {"agree": 15, "disagree": 0, "too_close_to_tell": 13}, "mean_difference": -0.00875, "mean_absolute_difference_as_percent_of_the_mean_size": 1.4, "mean_absolute_difference_in_changes_between_members_as_percent_of_their_mean_size": 3.5}, "PBEsol against HSE06": {"on_each_member's_sign": {"agree": 8, "disagree": 0}, "on_each_pair's_order": {"agree": 15, "disagree": 0, "too_close_to_tell": 13}, "mean_difference": 0.0588, "mean_absolute_difference_as_percent_of_the_mean_size": 9.6, "mean_absolute_difference_in_changes_between_members_as_percent_of_their_mean_size": 11.2}}}, {"quantity": "the change that the defect makes in an atom's Ge 2p binding energy, in eV, with the defect in charge 0", "methods_and_checks": ["XPS binding energies by ΔSCF in VASP 6.6.1, with plane waves to 420 eV and PAW potentials, in the screened hybrid HSE06, the meta-GGA r²SCAN and the GGA PBEsol, each self-consistent. A binding energy is the total energy with one core electron taken from one atom, less the ground state's, with the atoms held. The valence electrons relax about the hole. The hole is spherical and has no spin, and the other core electrons are frozen, so there are no multiplets, spin–orbit splittings, satellites or widths. The structures were relaxed beforehand in our DFT code's HSE06. The runs have the one k-point (¼, ¼, ¼). The electron leaves the cell, and the hole's periodic images are removed by this study's own solution of Komsa and Pasquarello's model, with the layers' calculated optical permittivities. That leaves a lone hole at its nearest interface, with the thick layer on each side going on for ever, and with any layer of under 8.5 Å between them as it is. No layer has free carriers. The defect has the lowest form that a search found near its site, from starts that were built by rule or proposed by learned potentials. It's named as it was built, and its bonds show what it became. Only a few of the added and near atoms have a hole. Most near ones were picked for a bond to an added atom or for the largest change of their potential in our DFT code, so they aren't typical. Each charge has the spin that a search for lower electronic states found in our DFT code, and keeps it with the hole. Of the charges that stayed at the defect, those given are up to three that HSE06 has lowest as the Fermi level crosses the gap of Si₀.₅Ge₀.₅, with the one at its top, and the neutral one of a bare O vacancy. None under −4 was tried, and those over +4 only for some impurities and added protons. The defect's own images are removed by that model too, with static permittivities, and its cell is lined up with the clean stack at the far atoms. Each binding energy is calculated as a difference from the same line in a gas. A shift uses no measured value. The valence edge of Si₀.₅Ge₀.₅ is its bulk's, at the layer's middle in the clean stack, in each functional's own bands, and a crystal's includes spin–orbit coupling. Its distance from this cell's last filled level is our DFT code's, with r²SCAN's for PBEsol. A measurement from the Fermi level is higher by that level's height over the edge. Against measurements, this study's HSE06 values (r²SCAN's at metals) were off on average by 0.32 eV (28.4%) in 55 shifts of atoms at interfaces or defects (with the right sign in 50 of the 51 of 0.3 eV or more), 0.33 eV (12.1%) in 16 shifts between layers (with the right sign in 16 of the 16 of 0.3 eV or more) and 0.42 eV (42% of a typical shift of 1 eV) in 38 lines counted from another element's or from a metal's Fermi level. Our marks are 25% with nine right signs in ten for each of the first two groups, and 0.5 eV for the third. By those, the first misses. Without GeO₂'s values, whose miss led us to change Ge's PAW file, the first group was 0.29 eV (26.6%) off, and the first misses. 49 more measured values have no calculated one. A measured peak's assignment to a bonding is itself often inferred, and some were measured on another shell, as Ga's and Ge's 3d. Of the shifts in the first two groups, Ge's 5 were 0.70 eV (39%) off, too small. As a test of the frozen core, HSE06's shifts between gas molecules were set against all-electron ΔSCF in PySCF: Ge 2p was, on average over 4 shifts, 0.04 eV (1%) too large. Each value is one atom's, in one small model, and atoms of one bonding differ by a few tenths of an eV in a glass. The core is frozen but for the hole."], "members": [{"member": "a vacancy of Ge (built at Ge64), 7.8 Å into the Si₀.₅Ge₀.₅ from interface 1: Ge74, 2.1 Å from the defect's centre, with bonds to two Ge and one Si", "HSE06": -0.06, "r²SCAN": -0.18, "PBEsol": -0.2}, {"member": "a vacancy of Ge (built at Ge64), 7.8 Å into the Si₀.₅Ge₀.₅ from interface 1: Ge79, 2.1 Å from the defect's centre, with bonds to two Si and one Ge", "HSE06": -0.11, "r²SCAN": -0.23, "PBEsol": -0.25}, {"member": "a vacancy of Ge (built at Ge89), 4.9 Å into the Si₀.₅Ge₀.₅ from interface 1: Ge101, 3.8 Å from the defect's centre, with bonds to two Ge and two Si", "HSE06": -0.08, "r²SCAN": -0.09, "PBEsol": -0.1}, {"member": "a vacancy of Ge (built at Ge89), 4.9 Å into the Si₀.₅Ge₀.₅ from interface 1: Ge79, 2.0 Å from the defect's centre, with bonds to two Si and one Ge", "HSE06": -0.04, "r²SCAN": -0.17, "PBEsol": -0.18}, {"member": "a vacancy of Ge (built at Ge99), 3.5 Å into the Si₀.₅Ge₀.₅ from interface 1: Ge111, 3.8 Å from the defect's centre, with bonds to three Si and one Ge", "HSE06": -0.1, "r²SCAN": -0.12, "PBEsol": -0.13}, {"member": "a vacancy of Ge (built at Ge99), 3.5 Å into the Si₀.₅Ge₀.₅ from interface 1: Ge84, 2.1 Å from the defect's centre, with bonds to two Ge and one Si", "HSE06": -0.08, "r²SCAN": -0.21, "PBEsol": -0.23}, {"member": "a vacancy of Ge (built at Ge101), 2.1 Å into the Si₀.₅Ge₀.₅ from interface 1: Ge116, 2.1 Å from the defect's centre, with bonds to two Si and one Ge", "HSE06": -0.11, "r²SCAN": -0.25}, {"member": "a vacancy of Ge (built at Ge101), 2.1 Å into the Si₀.₅Ge₀.₅ from interface 1: Ge85, 3.9 Å from the defect's centre, with bonds to three Si and one Ge", "HSE06": -0.09, "r²SCAN": -0.11, "PBEsol": -0.11}, {"member": "a vacancy of Ge (built at Ge111), 0.7 Å into the Si₀.₅Ge₀.₅ from interface 1: Ge101, 2.0 Å from the defect's centre, with bonds to two Si and one Ge", "HSE06": -0.01, "r²SCAN": -0.14, "PBEsol": -0.16}, {"member": "a vacancy of Ge (built at Ge111), 0.7 Å into the Si₀.₅Ge₀.₅ from interface 1: Ge99, 3.9 Å from the defect's centre, with bonds to two Ge and two Si", "HSE06": -0.08, "r²SCAN": -0.1, "PBEsol": -0.1}], "agreement": {"margin": 0.1, "all methods": {"on_each_member's_sign": {"agree": 2, "disagree": 0, "too_close_to_tell": 8}, "on_each_pair's_order": {"agree": 0, "disagree": 0, "too_close_to_tell": 45}}, "r²SCAN against HSE06": {"on_each_member's_sign": {"agree": 2, "disagree": 0, "too_close_to_tell": 8}, "on_each_pair's_order": {"agree": 0, "disagree": 0, "too_close_to_tell": 45}, "mean_difference": -0.084, "mean_absolute_difference_as_percent_of_the_mean_size": null, "mean_absolute_difference_in_changes_between_members_as_percent_of_their_mean_size": null}, "PBEsol against HSE06": {"on_each_member's_sign": {"agree": 1, "disagree": 0, "too_close_to_tell": 8}, "on_each_pair's_order": {"agree": 0, "disagree": 0, "too_close_to_tell": 36}, "mean_difference": -0.09, "mean_absolute_difference_as_percent_of_the_mean_size": null, "mean_absolute_difference_in_changes_between_members_as_percent_of_their_mean_size": null}}}, {"quantity": "the change that the defect makes in an atom's Ge 2p binding energy, in eV, with the defect in charge −2", "methods_and_checks": ["XPS binding energies by ΔSCF in VASP 6.6.1, with plane waves to 420 eV and PAW potentials, in the screened hybrid HSE06, the meta-GGA r²SCAN and the GGA PBEsol, each self-consistent. A binding energy is the total energy with one core electron taken from one atom, less the ground state's, with the atoms held. The valence electrons relax about the hole. The hole is spherical and has no spin, and the other core electrons are frozen, so there are no multiplets, spin–orbit splittings, satellites or widths. The structures were relaxed beforehand in our DFT code's HSE06. The runs have the one k-point (¼, ¼, ¼). The electron leaves the cell, and the hole's periodic images are removed by this study's own solution of Komsa and Pasquarello's model, with the layers' calculated optical permittivities. That leaves a lone hole at its nearest interface, with the thick layer on each side going on for ever, and with any layer of under 8.5 Å between them as it is. No layer has free carriers. The defect has the lowest form that a search found near its site, from starts that were built by rule or proposed by learned potentials. It's named as it was built, and its bonds show what it became. Only a few of the added and near atoms have a hole. Most near ones were picked for a bond to an added atom or for the largest change of their potential in our DFT code, so they aren't typical. Each charge has the spin that a search for lower electronic states found in our DFT code, and keeps it with the hole. Of the charges that stayed at the defect, those given are up to three that HSE06 has lowest as the Fermi level crosses the gap of Si₀.₅Ge₀.₅, with the one at its top, and the neutral one of a bare O vacancy. None under −4 was tried, and those over +4 only for some impurities and added protons. The defect's own images are removed by that model too, with static permittivities, and its cell is lined up with the clean stack at the far atoms. Each binding energy is calculated as a difference from the same line in a gas. A shift uses no measured value. The valence edge of Si₀.₅Ge₀.₅ is its bulk's, at the layer's middle in the clean stack, in each functional's own bands, and a crystal's includes spin–orbit coupling. Its distance from this cell's last filled level is our DFT code's, with r²SCAN's for PBEsol. A measurement from the Fermi level is higher by that level's height over the edge. Against measurements, this study's HSE06 values (r²SCAN's at metals) were off on average by 0.32 eV (28.4%) in 55 shifts of atoms at interfaces or defects (with the right sign in 50 of the 51 of 0.3 eV or more), 0.33 eV (12.1%) in 16 shifts between layers (with the right sign in 16 of the 16 of 0.3 eV or more) and 0.42 eV (42% of a typical shift of 1 eV) in 38 lines counted from another element's or from a metal's Fermi level. Our marks are 25% with nine right signs in ten for each of the first two groups, and 0.5 eV for the third. By those, the first misses. Without GeO₂'s values, whose miss led us to change Ge's PAW file, the first group was 0.29 eV (26.6%) off, and the first misses. 49 more measured values have no calculated one. A measured peak's assignment to a bonding is itself often inferred, and some were measured on another shell, as Ga's and Ge's 3d. Of the shifts in the first two groups, Ge's 5 were 0.70 eV (39%) off, too small. As a test of the frozen core, HSE06's shifts between gas molecules were set against all-electron ΔSCF in PySCF: Ge 2p was, on average over 4 shifts, 0.04 eV (1%) too large. Each value is one atom's, in one small model, and atoms of one bonding differ by a few tenths of an eV in a glass. The core is frozen but for the hole."], "members": [{"member": "a vacancy of Ge (built at Ge64), 7.8 Å into the Si₀.₅Ge₀.₅ from interface 1: Ge74, 2.1 Å from the defect's centre, with bonds to two Ge and two Si", "HSE06": -0.9, "r²SCAN": -0.89, "PBEsol": -0.78}, {"member": "a vacancy of Ge (built at Ge64), 7.8 Å into the Si₀.₅Ge₀.₅ from interface 1: Ge79, 2.1 Å from the defect's centre, with bonds to three Si and one Ge", "HSE06": -0.87, "r²SCAN": -0.85, "PBEsol": -0.75}, {"member": "a vacancy of Ge (built at Ge89), 4.9 Å into the Si₀.₅Ge₀.₅ from interface 1: Ge101, 3.5 Å from the defect's centre, with bonds to two Ge and two Si", "HSE06": -0.83, "r²SCAN": -0.81, "PBEsol": -0.71}, {"member": "a vacancy of Ge (built at Ge89), 4.9 Å into the Si₀.₅Ge₀.₅ from interface 1: Ge79, 2.1 Å from the defect's centre, with bonds to three Si and one Ge", "HSE06": -0.91, "r²SCAN": -0.89, "PBEsol": -0.77}, {"member": "a vacancy of Ge (built at Ge99), 3.5 Å into the Si₀.₅Ge₀.₅ from interface 1: Ge111, 3.5 Å from the defect's centre, with bonds to three Si and one Ge", "HSE06": -0.88, "r²SCAN": -0.86, "PBEsol": -0.75}, {"member": "a vacancy of Ge (built at Ge99), 3.5 Å into the Si₀.₅Ge₀.₅ from interface 1: Ge84, 2.1 Å from the defect's centre, with bonds to two Ge and two Si", "HSE06": -0.87, "r²SCAN": -0.85, "PBEsol": -0.74}, {"member": "a vacancy of Ge (built at Ge101), 2.1 Å into the Si₀.₅Ge₀.₅ from interface 1: Ge116, 2.1 Å from the defect's centre, with bonds to three Si and one Ge", "HSE06": -0.88, "r²SCAN": -0.86, "PBEsol": -0.76}, {"member": "a vacancy of Ge (built at Ge101), 2.1 Å into the Si₀.₅Ge₀.₅ from interface 1: Ge85, 3.5 Å from the defect's centre, with bonds to three Si and one Ge", "HSE06": -0.88, "r²SCAN": -0.85, "PBEsol": -0.74}, {"member": "a vacancy of Ge (built at Ge111), 0.7 Å into the Si₀.₅Ge₀.₅ from interface 1: Ge101, 2.1 Å from the defect's centre, with bonds to three Si and one Ge", "HSE06": -0.79, "r²SCAN": -0.78, "PBEsol": -0.68}, {"member": "a vacancy of Ge (built at Ge111), 0.7 Å into the Si₀.₅Ge₀.₅ from interface 1: Ge99, 3.5 Å from the defect's centre, with bonds to two Ge and one Si", "HSE06": -0.95, "r²SCAN": -0.92, "PBEsol": -0.8}], "agreement": {"margin": 0.1, "all methods": {"on_each_member's_sign": {"agree": 10, "disagree": 0}, "on_each_pair's_order": {"agree": 1, "disagree": 0, "too_close_to_tell": 44}}, "r²SCAN against HSE06": {"on_each_member's_sign": {"agree": 10, "disagree": 0}, "on_each_pair's_order": {"agree": 4, "disagree": 0, "too_close_to_tell": 41}, "mean_difference": 0.02, "mean_absolute_difference_as_percent_of_the_mean_size": 2.3, "mean_absolute_difference_in_changes_between_members_as_percent_of_their_mean_size": null}, "PBEsol against HSE06": {"on_each_member's_sign": {"agree": 10, "disagree": 0}, "on_each_pair's_order": {"agree": 1, "disagree": 0, "too_close_to_tell": 44}, "mean_difference": 0.128, "mean_absolute_difference_as_percent_of_the_mean_size": 14.6, "mean_absolute_difference_in_changes_between_members_as_percent_of_their_mean_size": null}}}, {"quantity": "the change that the defect makes in an atom's Si 2p binding energy, in eV, with the defect in charge 0", "methods_and_checks": ["XPS binding energies by ΔSCF in VASP 6.6.1, with plane waves to 420 eV and PAW potentials, in the screened hybrid HSE06, the meta-GGA r²SCAN and the GGA PBEsol, each self-consistent. A binding energy is the total energy with one core electron taken from one atom, less the ground state's, with the atoms held. The valence electrons relax about the hole. The hole is spherical and has no spin, and the other core electrons are frozen, so there are no multiplets, spin–orbit splittings, satellites or widths. The structures were relaxed beforehand in our DFT code's HSE06. The runs have the one k-point (¼, ¼, ¼). The electron leaves the cell, and the hole's periodic images are removed by this study's own solution of Komsa and Pasquarello's model, with the layers' calculated optical permittivities. That leaves a lone hole at its nearest interface, with the thick layer on each side going on for ever, and with any layer of under 8.5 Å between them as it is. No layer has free carriers. The defect has the lowest form that a search found near its site, from starts that were built by rule or proposed by learned potentials. It's named as it was built, and its bonds show what it became. Only a few of the added and near atoms have a hole. Most near ones were picked for a bond to an added atom or for the largest change of their potential in our DFT code, so they aren't typical. Each charge has the spin that a search for lower electronic states found in our DFT code, and keeps it with the hole. Of the charges that stayed at the defect, those given are up to three that HSE06 has lowest as the Fermi level crosses the gap of Si₀.₅Ge₀.₅, with the one at its top, and the neutral one of a bare O vacancy. None under −4 was tried, and those over +4 only for some impurities and added protons. The defect's own images are removed by that model too, with static permittivities, and its cell is lined up with the clean stack at the far atoms. Each binding energy is calculated as a difference from the same line in a gas, and put on an absolute scale by the measured Si 2p at 107.3 eV in SiH₄ (as given in Ozaki, arXiv:1607.05544, 2016). A shift uses no measured value. The valence edge of Si₀.₅Ge₀.₅ is its bulk's, at the layer's middle in the clean stack, in each functional's own bands, and a crystal's includes spin–orbit coupling. Its distance from this cell's last filled level is our DFT code's, with r²SCAN's for PBEsol. A measurement from the Fermi level is higher by that level's height over the edge. Against measurements, this study's HSE06 values (r²SCAN's at metals) were off on average by 0.32 eV (28.4%) in 55 shifts of atoms at interfaces or defects (with the right sign in 50 of the 51 of 0.3 eV or more), 0.33 eV (12.1%) in 16 shifts between layers (with the right sign in 16 of the 16 of 0.3 eV or more) and 0.42 eV (42% of a typical shift of 1 eV) in 38 lines counted from another element's or from a metal's Fermi level. Our marks are 25% with nine right signs in ten for each of the first two groups, and 0.5 eV for the third. By those, the first misses. Without GeO₂'s values, whose miss led us to change Ge's PAW file, the first group was 0.29 eV (26.6%) off, and the first misses. 49 more measured values have no calculated one. A measured peak's assignment to a bonding is itself often inferred, and some were measured on another shell, as Ga's and Ge's 3d. Of the shifts in the first two groups, Si's 36 were 0.20 eV (10.8%) off. As a test of the frozen core, HSE06's shifts between gas molecules were set against all-electron ΔSCF in PySCF: Si 2p was, on average over 5 shifts, 0.26 eV (12%) too large. Each value is one atom's, in one small model, and atoms of one bonding differ by a few tenths of an eV in a glass. The core is frozen but for the hole."], "members": [{"member": "a vacancy of Ge (built at Ge64), 7.8 Å into the Si₀.₅Ge₀.₅ from interface 1: Si54, 2.0 Å from the defect's centre, with bonds to three Si", "HSE06": 0.05, "r²SCAN": -0.07, "PBEsol": -0.07}, {"member": "a vacancy of Ge (built at Ge89), 4.9 Å into the Si₀.₅Ge₀.₅ from interface 1: Si71, 2.1 Å from the defect's centre, with bonds to two Si and one Ge", "HSE06": 0.02, "r²SCAN": -0.11, "PBEsol": -0.1}, {"member": "a vacancy of Ge (built at Ge99), 3.5 Å into the Si₀.₅Ge₀.₅ from interface 1: Si104, 2.0 Å from the defect's centre, with bonds to two Si and one Ge", "HSE06": 0.08, "r²SCAN": -0.05, "PBEsol": -0.05}, {"member": "a vacancy of Ge (built at Ge101), 2.1 Å into the Si₀.₅Ge₀.₅ from interface 1: Si96, 2.0 Å from the defect's centre, with bonds to two Ge and one Si", "HSE06": 0.1, "r²SCAN": -0.02, "PBEsol": -0.03}, {"member": "a vacancy of Ge (built at Ge111), 0.7 Å into the Si₀.₅Ge₀.₅ from interface 1: Si129, 2.0 Å from the defect's centre, with bonds to two Si and one Ge", "HSE06": 0.02, "r²SCAN": -0.13, "PBEsol": -0.13}], "agreement": {"margin": 0.1, "all methods": {"on_each_member's_sign": {"agree": 0, "disagree": 0, "too_close_to_tell": 5}, "on_each_pair's_order": {"agree": 0, "disagree": 0, "too_close_to_tell": 10}}, "r²SCAN against HSE06": {"on_each_member's_sign": {"agree": 0, "disagree": 0, "too_close_to_tell": 5}, "on_each_pair's_order": {"agree": 0, "disagree": 0, "too_close_to_tell": 10}, "mean_difference": -0.13, "mean_absolute_difference_as_percent_of_the_mean_size": null, "mean_absolute_difference_in_changes_between_members_as_percent_of_their_mean_size": null}, "PBEsol against HSE06": {"on_each_member's_sign": {"agree": 0, "disagree": 0, "too_close_to_tell": 5}, "on_each_pair's_order": {"agree": 0, "disagree": 0, "too_close_to_tell": 10}, "mean_difference": -0.13, "mean_absolute_difference_as_percent_of_the_mean_size": null, "mean_absolute_difference_in_changes_between_members_as_percent_of_their_mean_size": null}}}, {"quantity": "the change that the defect makes in an atom's Si 2p binding energy, in eV, with the defect in charge −2", "methods_and_checks": ["XPS binding energies by ΔSCF in VASP 6.6.1, with plane waves to 420 eV and PAW potentials, in the screened hybrid HSE06, the meta-GGA r²SCAN and the GGA PBEsol, each self-consistent. A binding energy is the total energy with one core electron taken from one atom, less the ground state's, with the atoms held. The valence electrons relax about the hole. The hole is spherical and has no spin, and the other core electrons are frozen, so there are no multiplets, spin–orbit splittings, satellites or widths. The structures were relaxed beforehand in our DFT code's HSE06. The runs have the one k-point (¼, ¼, ¼). The electron leaves the cell, and the hole's periodic images are removed by this study's own solution of Komsa and Pasquarello's model, with the layers' calculated optical permittivities. That leaves a lone hole at its nearest interface, with the thick layer on each side going on for ever, and with any layer of under 8.5 Å between them as it is. No layer has free carriers. The defect has the lowest form that a search found near its site, from starts that were built by rule or proposed by learned potentials. It's named as it was built, and its bonds show what it became. Only a few of the added and near atoms have a hole. Most near ones were picked for a bond to an added atom or for the largest change of their potential in our DFT code, so they aren't typical. Each charge has the spin that a search for lower electronic states found in our DFT code, and keeps it with the hole. Of the charges that stayed at the defect, those given are up to three that HSE06 has lowest as the Fermi level crosses the gap of Si₀.₅Ge₀.₅, with the one at its top, and the neutral one of a bare O vacancy. None under −4 was tried, and those over +4 only for some impurities and added protons. The defect's own images are removed by that model too, with static permittivities, and its cell is lined up with the clean stack at the far atoms. Each binding energy is calculated as a difference from the same line in a gas, and put on an absolute scale by the measured Si 2p at 107.3 eV in SiH₄ (as given in Ozaki, arXiv:1607.05544, 2016). A shift uses no measured value. The valence edge of Si₀.₅Ge₀.₅ is its bulk's, at the layer's middle in the clean stack, in each functional's own bands, and a crystal's includes spin–orbit coupling. Its distance from this cell's last filled level is our DFT code's, with r²SCAN's for PBEsol. A measurement from the Fermi level is higher by that level's height over the edge. Against measurements, this study's HSE06 values (r²SCAN's at metals) were off on average by 0.32 eV (28.4%) in 55 shifts of atoms at interfaces or defects (with the right sign in 50 of the 51 of 0.3 eV or more), 0.33 eV (12.1%) in 16 shifts between layers (with the right sign in 16 of the 16 of 0.3 eV or more) and 0.42 eV (42% of a typical shift of 1 eV) in 38 lines counted from another element's or from a metal's Fermi level. Our marks are 25% with nine right signs in ten for each of the first two groups, and 0.5 eV for the third. By those, the first misses. Without GeO₂'s values, whose miss led us to change Ge's PAW file, the first group was 0.29 eV (26.6%) off, and the first misses. 49 more measured values have no calculated one. A measured peak's assignment to a bonding is itself often inferred, and some were measured on another shell, as Ga's and Ge's 3d. Of the shifts in the first two groups, Si's 36 were 0.20 eV (10.8%) off. As a test of the frozen core, HSE06's shifts between gas molecules were set against all-electron ΔSCF in PySCF: Si 2p was, on average over 5 shifts, 0.26 eV (12%) too large. Each value is one atom's, in one small model, and atoms of one bonding differ by a few tenths of an eV in a glass. The core is frozen but for the hole."], "members": [{"member": "a vacancy of Ge (built at Ge64), 7.8 Å into the Si₀.₅Ge₀.₅ from interface 1: Si54, 2.1 Å from the defect's centre, with bonds to four Si", "HSE06": -0.72, "r²SCAN": -0.7, "PBEsol": -0.59}, {"member": "a vacancy of Ge (built at Ge89), 4.9 Å into the Si₀.₅Ge₀.₅ from interface 1: Si71, 2.1 Å from the defect's centre, with bonds to two Si and one Ge", "HSE06": -0.83, "r²SCAN": -0.82, "PBEsol": -0.68}, {"member": "a vacancy of Ge (built at Ge99), 3.5 Å into the Si₀.₅Ge₀.₅ from interface 1: Si104, 2.1 Å from the defect's centre, with bonds to three Si and one Ge", "HSE06": -0.74, "r²SCAN": -0.73, "PBEsol": -0.61}, {"member": "a vacancy of Ge (built at Ge101), 2.1 Å into the Si₀.₅Ge₀.₅ from interface 1: Si96, 2.1 Å from the defect's centre, with bonds to two Ge and two Si", "HSE06": -0.71, "r²SCAN": -0.7, "PBEsol": -0.59}, {"member": "a vacancy of Ge (built at Ge111), 0.7 Å into the Si₀.₅Ge₀.₅ from interface 1: Si129, 2.1 Å from the defect's centre, with bonds to three Si and one Ge", "HSE06": -0.78, "r²SCAN": -0.76, "PBEsol": -0.65}], "agreement": {"margin": 0.1, "all methods": {"on_each_member's_sign": {"agree": 5, "disagree": 0}, "on_each_pair's_order": {"agree": 0, "disagree": 0, "too_close_to_tell": 10}}, "r²SCAN against HSE06": {"on_each_member's_sign": {"agree": 5, "disagree": 0}, "on_each_pair's_order": {"agree": 2, "disagree": 0, "too_close_to_tell": 8}, "mean_difference": 0.014, "mean_absolute_difference_as_percent_of_the_mean_size": 1.9, "mean_absolute_difference_in_changes_between_members_as_percent_of_their_mean_size": null}, "PBEsol against HSE06": {"on_each_member's_sign": {"agree": 5, "disagree": 0}, "on_each_pair's_order": {"agree": 0, "disagree": 0, "too_close_to_tell": 10}, "mean_difference": 0.132, "mean_absolute_difference_as_percent_of_the_mean_size": 17.5, "mean_absolute_difference_in_changes_between_members_as_percent_of_their_mean_size": null}}}, {"quantity": "the change that the defect makes in an atom's Si 2p binding energy, in eV, with the defect in charge −1", "methods_and_checks": ["XPS binding energies by ΔSCF in VASP 6.6.1, with plane waves to 420 eV and PAW potentials, in the screened hybrid HSE06, the meta-GGA r²SCAN and the GGA PBEsol, each self-consistent. A binding energy is the total energy with one core electron taken from one atom, less the ground state's, with the atoms held. The valence electrons relax about the hole. The hole is spherical and has no spin, and the other core electrons are frozen, so there are no multiplets, spin–orbit splittings, satellites or widths. The structures were relaxed beforehand in our DFT code's HSE06. The runs have the one k-point (¼, ¼, ¼). The electron leaves the cell, and the hole's periodic images are removed by this study's own solution of Komsa and Pasquarello's model, with the layers' calculated optical permittivities. That leaves a lone hole at its nearest interface, with the thick layer on each side going on for ever, and with any layer of under 8.5 Å between them as it is. No layer has free carriers. The defect has the lowest form that a search found near its site, from starts that were built by rule or proposed by learned potentials. It's named as it was built, and its bonds show what it became. Only a few of the added and near atoms have a hole. Most near ones were picked for a bond to an added atom or for the largest change of their potential in our DFT code, so they aren't typical. Each charge has the spin that a search for lower electronic states found in our DFT code, and keeps it with the hole. Of the charges that stayed at the defect, those given are up to three that HSE06 has lowest as the Fermi level crosses the gap of Si₀.₅Ge₀.₅, with the one at its top, and the neutral one of a bare O vacancy. None under −4 was tried, and those over +4 only for some impurities and added protons. The defect's own images are removed by that model too, with static permittivities, and its cell is lined up with the clean stack at the far atoms. Each binding energy is calculated as a difference from the same line in a gas, and put on an absolute scale by the measured Si 2p at 107.3 eV in SiH₄ (as given in Ozaki, arXiv:1607.05544, 2016). A shift uses no measured value. The valence edge of Si₀.₅Ge₀.₅ is its bulk's, at the layer's middle in the clean stack, in each functional's own bands, and a crystal's includes spin–orbit coupling. Its distance from this cell's last filled level is our DFT code's, with r²SCAN's for PBEsol. A measurement from the Fermi level is higher by that level's height over the edge. Against measurements, this study's HSE06 values (r²SCAN's at metals) were off on average by 0.32 eV (28.4%) in 55 shifts of atoms at interfaces or defects (with the right sign in 50 of the 51 of 0.3 eV or more), 0.33 eV (12.1%) in 16 shifts between layers (with the right sign in 16 of the 16 of 0.3 eV or more) and 0.42 eV (42% of a typical shift of 1 eV) in 38 lines counted from another element's or from a metal's Fermi level. Our marks are 25% with nine right signs in ten for each of the first two groups, and 0.5 eV for the third. By those, the first misses. Without GeO₂'s values, whose miss led us to change Ge's PAW file, the first group was 0.29 eV (26.6%) off, and the first misses. 49 more measured values have no calculated one. A measured peak's assignment to a bonding is itself often inferred, and some were measured on another shell, as Ga's and Ge's 3d. Of the shifts in the first two groups, Si's 36 were 0.20 eV (10.8%) off. As a test of the frozen core, HSE06's shifts between gas molecules were set against all-electron ΔSCF in PySCF: Si 2p was, on average over 5 shifts, 0.26 eV (12%) too large. Each value is one atom's, in one small model, and atoms of one bonding differ by a few tenths of an eV in a glass. The core is frozen but for the hole."], "members": [{"member": "a vacancy of Ge (built at Ge89), 4.9 Å into the Si₀.₅Ge₀.₅ from interface 1: Si71, 2.1 Å from the defect's centre, with bonds to two Si and one Ge", "note": "In HSE06 and r²SCAN the hole on Si71 in charge −1 moves the unpaired electrons among the defect's atoms, which is counted in its screening, though sudden photoemission need not do that.", "HSE06": -0.81, "r²SCAN": -0.82, "PBEsol": -0.7}, {"member": "a vacancy of Ge (built at Ge99), 3.5 Å into the Si₀.₅Ge₀.₅ from interface 1: Si104, 2.0 Å from the defect's centre, with bonds to two Si and one Ge", "note": "In HSE06 and PBEsol the hole on Si104 in charge −1 moves the unpaired electrons among the defect's atoms, which is counted in its screening, though sudden photoemission need not do that.", "HSE06": -0.12, "PBEsol": -0.17}, {"member": "a vacancy of Ge (built at Ge101), 2.1 Å into the Si₀.₅Ge₀.₅ from interface 1: Si96, 1.9 Å from the defect's centre, with bonds to two Ge and one Si", "HSE06": -0.05}], "agreement": {"margin": 0.1, "all methods": {"on_each_member's_sign": {"agree": 2, "disagree": 0}, "on_each_pair's_order": {"agree": 1, "disagree": 0}}, "PBEsol against HSE06": {"on_each_member's_sign": {"agree": 2, "disagree": 0}, "on_each_pair's_order": {"agree": 1, "disagree": 0}, "mean_difference": 0.03, "mean_absolute_difference_as_percent_of_the_mean_size": 17.2, "mean_absolute_difference_in_changes_between_members_as_percent_of_their_mean_size": 23.2}}}]}